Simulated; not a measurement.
{"formula": "Sc4SbN3", "space_group": "P6_3/mmc", "property": "relaxed structure and formation energy", "method": {"name": "r²SCAN", "program": "dft", "known_error": "On compounds other than oxides and halides in our tests, it missed measured formation enthalpies by 0.06 eV per atom and volumes by 1.6% on average. Its competing phases and elements may have used any of our builds. Put on one zero, their energies agreed within 0.13 meV per atom in nine of ten, but about one magnetic run in fifty ended in another state."}, "notes": ["A learned potential took the relaxation's first steps, and DFT finished it. No distortion of lower symmetry was looked for, except any that an order of spins or orbitals brings, so the crystal may be unstable against one.", "The values with spin–orbit coupling rest on a further run, with no atom moved. All the others leave it out.", "The hull is built from a list of measured and predicted phases of these elements, in the same method. Most of those were relaxed by a learned potential and then loosely by DFT, which in a few left the potential's cell as it was.", "In our tests the cohesive energies of 22 transition metals missed by 0.4 eV per atom on average, and a compound carries its elements' errors in proportion.", "The states at the Fermi level are averaged over about 0.1 eV.", "A label such as Sc1 counts that element's sites, in the structure's order.", "The formation energy is relative to hcp Sc (ferromagnetic in r²SCAN, unlike the real metal; the moments lower that metal by about 40 meV per Sc atom), rhombohedral Sb and N₂ molecules.", "Our list of phases has no other structure of this formula, so none was compared."], "structure": {"cell": {"a": 3.267, "c": 24.265}, "sites": [["Sc", "4e", 0, 0, 0.1533], ["Sc", "4f", "1/3", "2/3", 0.0511], ["Sb", "2c", "1/3", "2/3", 0.25], ["N", "2a", 0, 0, 0], ["N", "4f", "1/3", "2/3", 0.6085]], "relaxed_in": "r²SCAN", "before_relaxation": {"source": "a calculated one from the Open Quantum Materials Database", "space_group": "P6_3/mmc", "cell": {"a": 3.261, "c": 24.314}, "sites": [["Sc", "4e", 0, 0, 0.1532], ["Sc", "4f", "1/3", "2/3", 0.0511], ["Sb", "2c", "1/3", "2/3", 0.25], ["N", "2a", 0, 0, 0], ["N", "4f", "1/3", "2/3", 0.6084]]}}, "values": {"formation_energy_eV_per_atom": -1.794, "energy_above_hull_meV_per_atom": 121, "cohesive_energy_eV_per_atom": 5.92, "band_gap_eV": 0.0, "states_at_fermi_level_per_eV_per_atom": 0.34, "unenhanced_sommerfeld_coefficient_mJ_per_K2_per_mol_of_atoms": 0.8, "density_g_per_cm3": 5.09, "volume_Å3_per_atom": 14.02, "magnetic_order": "none", "formation_energy_with_spin_orbit_eV_per_atom": -1.794, "band_gap_with_spin_orbit_eV": 0.0, "states_at_fermi_level_with_spin_orbit_per_eV_per_atom": 0.34, "dimensions_of_bonding": 3, "is_polar": false, "nearest_neighbours_Å": {"Sc–N": 2.18, "Sc–Sb": 3.01}, "neighbours": {"Sc1": "3 N at 2.18 Å, 3 Sb at 3.01 Å and 9 Sc (3 at 3.12 and 6 at 3.27 Å)", "Sc2": "6 N (3 at 2.26 and 3 at 2.34 Å) and 12 Sc (3 at 3.11, 3 at 3.12 and 6 at 3.27 Å) [ScN₆ octahedron]", "Sb": "6 Sc at 3.01 Å and 6 Sb at 3.27 Å [anticuboctahedron]", "N1": "6 Sc at 2.26 Å", "N2": "6 Sc (3 at 2.18 and 3 at 2.34 Å)"}, "lowest_mixture_of_other_formulas": [{"formula": "ScN", "space_group": "Fm-3m", "share_of_atoms": 0.75, "formation_energy_eV_per_atom": -2.18, "structure_is_from": "the Materials Project"}, {"formula": "ScSb", "space_group": "Fm-3m", "share_of_atoms": 0.25, "formation_energy_eV_per_atom": -1.121, "structure_is_from": "the Materials Project"}], "energy_above_that_mixture_meV_per_atom": 121}, "notes_on_the_results": {"notes": ["Through its 3 N, Sc1 shares edges with 3 Sc, and corners with 9 Sc (Sc–N–Sc 97 to 174°). Through its 6 N, Sc2 shares edges with 12 Sc, and corners with 6 Sc (Sc–N–Sc 174 to 180°). That count leaves out Sb.", "No lower state came from starting with parallel spins."]}, "run_times": {"relaxation_and_ground_state": ["The learned potential PET-MAD, first guess at the structure, which DFT may not use (16 atoms): 13 s on 4 vCPUs (AMD EPYC).", "r²SCAN single point, 5 runs (16 atoms): from 11 s (242 k-points, light settings) to 25 s (242 k-points, spin-polarised, light settings) on 4 vCPUs (AMD EPYC), summing to 85 s.", "r²SCAN relaxation, 2 runs (16 atoms): 11 s (288 k-points, 5 steps) and 14 s (450 k-points, 4 steps) on 16 vCPUs (AMD EPYC).", "r²SCAN single point with band energies (16 atoms, 288 k-points, bands at 106 k-points): 12 s on 16 vCPUs (AMD EPYC).", "r²SCAN single point with density of states (16 atoms, 162 k-points, 1,296-point k-mesh for the density of states): 10 s on 16 vCPUs (AMD EPYC).", "r²SCAN+SOC single point with density of states (16 atoms, 162 k-points, 1,296-point k-mesh for the density of states): 28 s on 16 vCPUs (AMD EPYC).", "Together these used 27 vCPU-minutes."]}}